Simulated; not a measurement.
{"formula": "AcCuO3", "space_group": "Pm-3m", "property": "orbital make-up of the electronic states", "method": {"name": "r²SCAN, with Löwdin's projections of the states", "program": "our DFT code", "known_error": "In our tests on 61 crystals, our DFT code and VASP agreed within 0.05 eV on a centre and 1 point on a share nine times in ten, but another choice of orbitals often changes a share by 10 to 60% of itself, and typically moves a centre by 0.1 eV, or by 0.3 for an early metal's d and 0.7 for a metal's p."}, "notes": ["Our DFT code projects the states on free atoms' orbitals, made orthogonal by Löwdin's method, and our own script averages over energy, so counts and shares are approximate.", "A shell's centre is the mean energy of the middle 80% of its filled states, over all its element's atoms, and its marks are the means around their 10% and 90% points. Its count includes its share of the bonds, so a formally empty shell has one too.", "What a shell has below the lowest energy that is counted, as in the 2s bands of N, O and F, is left out, so its count can be short.", "Energies are from the Fermi level, and states are counted down to −12 eV. A shell may have gaps between its marks, so its centre is a mean and needn't be a level. Weight in a distant band can pull a mark far out, and the centre too.", "Densities of states are of both spins, and are converged to about 5%, except beside narrow peaks and in dips. Those at the Fermi level are averaged over about 0.1 eV, so beside a steep edge they take in its tail.", "The rest of the states lies in shells that aren't named, such as most elements' outer s, or in no orbital, as between the atoms. Most metals' empty p shells aren't projected on, so their neighbours' counts and shares take in part of that weight.", "The d shell of Ac is wide enough to take in part of the neighbours' states, so its weight in the filled states and at the Fermi level can be too high.", "The f shell of Ac is empty in the free atom, so its count is mixed in from other states, and its weight in the filled states and at the Fermi level depends much on the projection.", "The values leave out spin–orbit coupling.", "The remaining notes are on the crystal's structure and ground state.", "Without a U, r²SCAN can turn an insulating oxide or halide with moments into a metal.", "r²SCAN can give a metal moments that are too large, or that the real one lacks, and can choose the wrong order."], "structure": {"cell": {"a": 3.914}, "sites": [["Cu", "1a", 0, 0, 0], ["Ac", "1b", 0.5, 0.5, 0.5], ["O", "3d", 0.5, 0, 0]], "relaxed_in": "r²SCAN", "starting_structure": "a calculated one from the Materials Project"}, "values": {"filled_shells": {"Cu 3d": {"electrons_per_atom": 8.9, "centre_eV": -3.68, "lower_mark_eV": -5.6, "upper_mark_eV": -1.4}, "Ac 6d": {"electrons_per_atom": 1.0, "centre_eV": -3.05, "lower_mark_eV": -5.3, "upper_mark_eV": -1.5}, "Ac 5f": {"electrons_per_atom": 0.4, "centre_eV": -2.81, "lower_mark_eV": -5.8, "upper_mark_eV": -1.2}, "O 2p": {"electrons_per_atom": 4.8, "centre_eV": -2.7, "lower_mark_eV": -5.5, "upper_mark_eV": -1.0}}, "states_at_the_fermi_level_per_eV_per_atom": 0.067, "mean_states_per_eV_per_atom_in_ranges_from_the_fermi_level": {"−1.5 to 0 eV": 0.68, "−0.3 to 0 eV": 0.18, "0 to 0.3 eV": 0.059, "0 to 1.5 eV": 0.19}, "shares_at_the_fermi_level_percent": {"O 2p": 60, "Cu 3d": 33, "Ac 5f": 1, "the rest": 6}, "states_at_the_fermi_level_per_eV_per_atom_of_its_element": {"Cu 3d": 0.11, "Ac 6d": 0.001, "Ac 5f": 0.002, "O 2p": 0.068}}, "ground_state": {"method": "r²SCAN", "program": "our DFT code", "energy_above_hull_meV_per_atom": 0, "magnetic_order": "antiferromagnetic"}, "notes_on_the_results": {"notes": ["Within 1.5 eV of the Fermi level the density of states, per eV and atom and averaged over about 0.1 eV, is highest (1.72) at the lower end of that range. Within 1.5 eV of the Fermi level it is lowest (0.045) at +0.05 eV."]}, "run_times": {"this_property": ["Our DFT code, r²SCAN single point with density of states (10 atoms, 8×8×8 k-mesh, 15×15×15 k-mesh for the density of states, spin-polarised): 10 s on 16 vCPUs (Intel Xeon)."]}}